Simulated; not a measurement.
{"material": "amorphous SiO₂/largely crystalline HfO₂ with an oxide layer of 50% Li and 50% Sn, at 3.6×10¹⁴ cations/cm²", "family": "thinner and thicker dipole layers between amorphous silica and largely crystalline hafnia", "design": {"dopant": "Sn", "codopant": "Li", "share": 50, "cations": 4}, "added_cations_1e14_per_cm2": {"Li": 1.81, "Sn": 1.81}, "method": "Learned potentials made this structure. NEP89 quenched the two films, and PET-MAD relaxed them, and then, with every mass set to 25 u, melted the middle of the stack at 5000 K, held it at 3200 K for 4.5 ps, cooled it to 1400 K in 9 ps and then to 100 K, and relaxed it. r²SCAN at 500 eV (PAW, Γ point, dipole correction) then relaxed it for up to 12 steps, towards 0.12 eV/Å. Atoms tagged 0 stayed where the potentials put them, and those tagged 2 moved as one body. The undoped stacks' and crystalline oxides' values were calculated beforehand in the DFT code, with the same PAW files. A threshold shift is the vacuum step of a blank, which is the same stack with a layer of HfO₂, less this stack's. The blank's layer has as many cations as this one. What HSE06 adds to the blank is taken from a blank with eight. No cell was tested for whether bonds still join the silica to the hafnia.", "check_against_measurements": "At this dose the method failed its check. With La, Al and Y, mean shifts from the blank were 0.165 V off, where predicting no shift gives 0.166, though the three came out in the measured order. From the stack with no layer, which wasn't the check's zero, they were 0.05 V off. The measured values were interpolated or scaled from other doses, and the other elements and quantities are unchecked at this one. No measured shift was compared for Li. No measured shift was compared for Sn.", "limits": "There is no silicon channel, gate metal or fixed charge, and the layer was put at the interface by hand. The potentials have no explicit long-range electrostatics. PET-MAD's energies favour large dipoles more than r²SCAN's do, so it probably exaggerates differences between layers. The slab's free faces can set its gap. The melt's height is fixed by an assumed volume for each oxide, which the added thickness mostly repeats.", "note": "This is one small glass. Its step scatters from glass to glass by 0.6 to 1.2 V, depending on the layer, so only the mean of many is a prediction. A state's shares are as the DFT code divides it among the atoms, and another division would give other shares.", "zero_of_the_shifts": "The blank only adds HfO₂ to HfO₂, which should shift nothing, yet its vacuum step lies 0.21 ± 0.05 V from that of the stack with no layer, for an unknown cause. So the zero of these shifts is unsure by about that much, and those from the blank were mostly more negative than the measured ones.", "threshold_shift_of_all_cells_V": {"mean": -0.306, "standard_error": 0.077, "cells": 124, "mean_from_the_stack_with_no_layer": -0.094}, "r2SCAN": {"vacuum_step_hafnia_less_silica_eV": -1.504, "slab_gap_eV": 4.156, "highest_filled_state_shares": {"O": 0.95, "Si": 0.02, "Hf": 0.02, "Sn": 0.0, "Li": 0.01}, "lowest_empty_state_shares": {"O": 0.49, "Si": 0.01, "Hf": 0.32, "Sn": 0.17, "Li": 0.01}, "threshold_shift_V": 0.444, "largest_force_left_eV_per_angstrom": 0.094, "dopants": {"Li": {"effective_coordination_number": 3.25, "oxygen_bond_angstrom": 1.962, "share_of_its_oxygens_on_Si": 0.43, "share_of_its_oxygens_on_Hf": 0.86}, "Sn": {"effective_coordination_number": 5.35, "oxygen_bond_angstrom": 2.05, "share_of_its_oxygens_on_Si": 0.55, "share_of_its_oxygens_on_Hf": 0.45}}, "Si_O_Si_bridges": 41, "oxygens_on_one_Si": 13, "O_O_bonds": 0}, "structure_from_the_learned_potentials": {"cell_angstrom": [10.5, 10.5, 28.0], "elements": "O O Si O O O O Si Si O O Si O O O Si O O Si Si Si O O Si O O O Si O O Si Si O O O O O Si Si O O O Si Si O O Si O O Si O O O O O O O O O Si O Si Si O O O O Si Si O O Si Hf O O O Hf Hf O O O Hf O Hf O Hf Hf O O Hf Hf O O O O Hf O O O O Hf Hf O Hf Hf O O O O O O O O O Hf Hf Hf Hf O O O O O Hf O O Hf O O O O Hf O O O Hf Hf O O O Hf O O O Sn O O Li O Sn O O Li", "tags": "100010111010110001101101111100110011101101010001000101011110010100001000112212121111212222222122211212122112112211121222122111111112122211221221111111111", "positions_angstrom": [[1.086, 5.405, 12.104], [0.514, 7.755, 8.251], [7.578, 5.099, 6.29], [5.448, 2.96, 7.644], [1.772, 5.162, 14.788], [6.96, 9.418, 6.073], [10.095, 0.3, 12.415], [7.932, 5.918, 13.65], [2.96, 0.341, 9.825], [1.35, 4.02, 5.706], [10.171, 3.804, 13.855], [0.034, 3.964, 6.69], [1.812, 1.043, 10.708], [7.966, 1.965, 12.51], [3.249, 5.728, 5.936], [6.077, 6.374, 8.544], [7.47, 6.648, 5.716], [9.97, 6.216, 10.109], [1.192, 4.229, 13.616], [3.808, 7.034, 6.7], [5.143, 4.883, 10.854], [6.27, 3.938, 11.489], [5.039, 7.69, 5.871], [7.71, 3.189, 11.381], [7.528, 4.381, 13.446], [7.606, 2.39, 9.951], [3.877, 5.5, 11.703], [6.468, 8.648, 13.618], [6.71, 7.757, 7.977], [0.316, 5.029, 7.881], [7.888, 0.863, 9.455], [3.605, 9.151, 12.15], [4.504, 6.445, 8.074], [2.979, 3.756, 7.777], [7.607, 9.742, 13.141], [3.955, 9.951, 10.774], [9.205, 6.326, 12.691], [4.164, 3.02, 8.601], [9.903, 5.462, 11.532], [2.712, 0.221, 16.922], [4.05, 3.232, 5.453], [1.981, 6.126, 9.766], [5.555, 2.891, 6.038], [10.464, 0.366, 15.176], [9.461, 0.794, 8.884], [3.743, 1.508, 9.009], [9.966, 0.881, 7.354], [7.941, 10.462, 10.787], [0.534, 10.145, 7.042], [2.902, 4.169, 6.186], [2.411, 9.718, 8.781], [5.978, 6.097, 10.13], [6.595, 4.036, 5.526], [6.856, 7.095, 13.331], [0.008, 2.388, 7.078], [9.081, 4.095, 11.251], [0.391, 7.11, 16.707], [2.716, 7.767, 11.813], [5.036, 8.85, 12.869], [0.559, 6.25, 8.892], [9.084, 4.483, 6.124], [8.487, 0.331, 12.286], [1.488, 8.949, 7.696], [4.361, 3.919, 9.87], [8.576, 0.774, 6.544], [6.12, 1.372, 5.863], [6.996, 5.216, 7.825], [7.029, 0.372, 6.799], [2.477, 6.245, 11.316], [2.605, 8.134, 6.81], [6.599, 0.377, 8.423], [6.583, 7.89, 6.352], [1.661, 2.054, 17.202], [5.372, 1.987, 18.705], [6.497, 5.547, 22.539], [1.578, 0.299, 20.733], [4.245, 3.683, 18.428], [2.689, 9.046, 21.015], [8.213, 2.109, 18.868], [9.355, 3.797, 20.534], [5.723, 6.827, 17.273], [1.547, 8.942, 16.896], [2.027, 3.066, 12.875], [1.67, 5.442, 16.831], [4.055, 2.049, 22.503], [4.209, 0.256, 18.362], [0.103, 0.295, 22.12], [4.108, 0.299, 20.539], [9.304, 2.048, 22.494], [2.692, 2.048, 21.024], [7.939, 5.546, 21.011], [9.302, 5.551, 22.49], [6.498, 9.042, 22.539], [2.901, 2.019, 18.862], [1.246, 2.047, 22.547], [5.354, 0.293, 22.124], [4.106, 3.796, 20.54], [2.903, 9.023, 18.851], [0.282, 9.269, 15.212], [6.824, 3.794, 20.732], [4.143, 7.391, 18.378], [5.352, 7.293, 22.117], [0.143, 0.642, 16.797], [5.353, 3.794, 22.125], [7.941, 2.045, 21.017], [8.228, 5.528, 18.723], [2.87, 7.367, 16.799], [1.575, 3.796, 20.734], [3.208, 5.533, 18.756], [6.318, 8.979, 15.19], [9.353, 7.295, 20.528], [6.825, 0.295, 20.73], [0.312, 5.491, 18.557], [5.413, 9.038, 18.558], [9.675, 3.758, 18.368], [0.1, 3.796, 22.122], [8.422, 2.956, 14.616], [2.689, 5.548, 21.017], [1.245, 5.549, 22.541], [9.357, 0.3, 20.532], [8.377, 3.6, 16.677], [4.103, 7.294, 20.533], [6.498, 2.043, 22.543], [6.802, 2.045, 17.24], [3.001, 3.659, 16.876], [6.67, 2.216, 15.243], [9.457, 0.322, 18.473], [0.499, 3.709, 16.775], [9.101, 1.058, 14.718], [5.53, 0.376, 16.837], [1.219, 1.268, 14.674], [0.1, 7.296, 22.114], [8.24, 9.077, 18.964], [1.572, 7.297, 20.722], [4.055, 9.044, 22.49], [7.939, 9.045, 21.009], [7.25, 5.614, 16.948], [5.916, 4.103, 17.397], [6.823, 7.296, 20.722], [1.247, 9.043, 22.539], [9.657, 7.304, 18.415], [9.304, 9.047, 22.485], [4.053, 5.549, 22.495], [0.277, 2.067, 18.737], [1.472, 1.118, 12.655], [0.23, 9.078, 18.405], [2.716, 10.105, 13.091], [5.85, 0.507, 15.002], [8.015, 0.274, 17.078], [6.855, 9.096, 17.16], [8.308, 5.956, 15.212], [8.248, 7.602, 16.982], [9.596, 7.59, 15.413]]}, "structure_after_r2SCAN": {"cell_angstrom": [10.5, 10.5, 28.0], "elements": "O O Si O O O O Si Si O O Si O O O Si O O Si Si Si O O Si O O O Si O O Si Si O O O O O Si Si O O O Si Si O O Si O O Si O O O O O O O O O Si O Si Si O O O O Si Si O O Si Hf O O O Hf Hf O O O Hf O Hf O Hf Hf O O Hf Hf O O O O Hf O O O O Hf Hf O Hf Hf O O O O O O O O O Hf Hf Hf Hf O O O O O Hf O O Hf O O O O Hf O O O Hf Hf O O O Hf O O O Sn O O Li O Sn O O Li", "tags": "100010111010110001101101111100110011101101010001000101011110010100001000112212121111212222222122211212122112112211121222122111111112122211221221111111111", "positions_angstrom": [[1.045, 5.406, 12.104], [0.514, 7.755, 8.251], [7.578, 5.099, 6.29], [5.448, 2.96, 7.644], [1.691, 5.153, 14.788], [6.96, 9.418, 6.073], [10.041, 0.308, 12.401], [7.881, 5.94, 13.644], [2.947, 0.347, 9.827], [1.35, 4.02, 5.706], [10.098, 3.804, 13.844], [0.034, 3.964, 6.69], [1.797, 1.05, 10.707], [7.925, 1.977, 12.493], [3.249, 5.728, 5.936], [6.077, 6.374, 8.544], [7.47, 6.648, 5.716], [9.958, 6.214, 10.098], [1.119, 4.223, 13.609], [3.808, 7.034, 6.7], [5.128, 4.888, 10.853], [6.247, 3.926, 11.477], [5.039, 7.69, 5.871], [7.685, 3.184, 11.348], [7.445, 4.411, 13.471], [7.605, 2.391, 9.92], [3.852, 5.488, 11.7], [6.409, 8.666, 13.617], [6.71, 7.757, 7.977], [0.316, 5.029, 7.881], [7.887, 0.859, 9.447], [3.548, 9.149, 12.151], [4.504, 6.445, 8.074], [2.979, 3.756, 7.777], [7.534, 9.771, 13.138], [3.926, 9.951, 10.785], [9.154, 6.321, 12.673], [4.164, 3.02, 8.601], [9.87, 5.465, 11.521], [2.607, 0.209, 16.933], [4.05, 3.232, 5.453], [1.972, 6.123, 9.769], [5.555, 2.891, 6.038], [10.382, 0.368, 15.176], [9.461, 0.794, 8.884], [3.743, 1.508, 9.009], [9.966, 0.881, 7.354], [7.915, 10.466, 10.781], [0.534, 10.145, 7.042], [2.902, 4.169, 6.186], [2.411, 9.718, 8.781], [5.97, 6.096, 10.13], [6.595, 4.036, 5.526], [6.818, 7.122, 13.308], [0.008, 2.388, 7.078], [9.055, 4.094, 11.242], [0.305, 7.104, 16.718], [2.678, 7.756, 11.819], [4.968, 8.856, 12.891], [0.559, 6.25, 8.892], [9.084, 4.483, 6.124], [8.434, 0.344, 12.285], [1.488, 8.949, 7.696], [4.356, 3.925, 9.864], [8.576, 0.774, 6.544], [6.12, 1.372, 5.863], [6.996, 5.216, 7.825], [7.029, 0.372, 6.799], [2.451, 6.234, 11.32], [2.605, 8.134, 6.81], [6.599, 0.377, 8.423], [6.583, 7.89, 6.352], [1.564, 2.05, 17.199], [5.274, 1.984, 18.697], [6.419, 5.54, 22.54], [1.5, 0.292, 20.734], [4.15, 3.68, 18.425], [2.611, 9.039, 21.016], [8.124, 2.111, 18.86], [9.276, 3.791, 20.536], [5.644, 6.814, 17.297], [1.465, 8.925, 16.904], [1.954, 3.06, 12.87], [1.578, 5.429, 16.836], [3.976, 2.042, 22.504], [4.11, 0.254, 18.357], [0.024, 0.289, 22.121], [4.03, 0.293, 20.54], [9.225, 2.042, 22.496], [2.614, 2.042, 21.025], [7.86, 5.54, 21.012], [9.223, 5.545, 22.492], [6.42, 9.035, 22.541], [2.81, 2.02, 18.858], [1.167, 2.04, 22.548], [5.275, 0.287, 22.125], [4.027, 3.789, 20.541], [2.811, 9.006, 18.851], [0.195, 9.271, 15.227], [6.746, 3.788, 20.733], [4.053, 7.378, 18.377], [5.274, 7.287, 22.118], [0.032, 0.662, 16.792], [5.274, 3.788, 22.126], [7.862, 2.039, 21.018], [8.137, 5.526, 18.712], [2.792, 7.359, 16.794], [1.497, 3.79, 20.735], [3.116, 5.525, 18.761], [6.251, 8.981, 15.192], [9.274, 7.289, 20.529], [6.747, 0.289, 20.731], [0.225, 5.485, 18.565], [5.315, 9.036, 18.54], [9.586, 3.752, 18.37], [0.022, 3.79, 22.124], [8.331, 2.96, 14.605], [2.61, 5.542, 21.018], [1.166, 5.543, 22.542], [9.278, 0.294, 20.533], [8.288, 3.61, 16.661], [4.025, 7.288, 20.534], [6.419, 2.036, 22.544], [6.709, 2.05, 17.241], [2.914, 3.647, 16.871], [6.587, 2.21, 15.24], [9.37, 0.32, 18.468], [0.402, 3.708, 16.779], [9.025, 1.064, 14.712], [5.433, 0.375, 16.841], [1.147, 1.253, 14.669], [0.022, 7.29, 22.116], [8.145, 9.075, 18.965], [1.493, 7.29, 20.724], [3.977, 9.038, 22.491], [7.86, 9.039, 21.01], [7.164, 5.605, 16.936], [5.829, 4.105, 17.416], [6.744, 7.289, 20.723], [1.168, 9.037, 22.541], [9.569, 7.3, 18.42], [9.226, 9.041, 22.486], [3.975, 5.543, 22.496], [0.19, 2.063, 18.743], [1.41, 1.114, 12.649], [0.133, 9.082, 18.395], [2.638, 10.096, 13.076], [5.733, 0.527, 15.007], [7.921, 0.267, 17.082], [6.771, 9.091, 17.161], [8.246, 6.0, 15.209], [8.162, 7.604, 16.996], [9.522, 7.616, 15.428]]}, "run_times": ["melt and quench of 2 cells with the learned potential PET-MAD, 64 runs (153 atoms): 2,410 to 6,810 s each on 4 vCPUs (AMD EPYC, Intel Xeon).", "r²SCAN relaxation, 128 runs (153 atoms): 100 to 807 s each on 16 vCPUs (AMD EPYC, Intel Xeon).", "HSE06 single point, 4 runs (153 atoms): 536 to 932 s each on 16 vCPUs (AMD EPYC, Intel Xeon)."]}